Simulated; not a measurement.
{"formula": "NdFeO3", "space_group": "Pnma", "property": "a U for most anions' p and metals' d shells, and the gap", "method": {"name": "ACBN0, starting from the crystal as relaxed in r²SCAN+U (U = 2.5 eV on Fe)", "program": "Octopus 16.4; Quantum ESPRESSO 7.5", "run_in": "PBEsol+U by ACBN0", "as_run": ["Octopus calculated a U, less its J, for each shell below, from its own orbitals and occupations by ACBN0, self-consistently in PBEsol, starting from the ground state's magnetic order, without spin–orbit coupling and with no atom moved."], "by_quantity": ["band gap: PBEsol with ACBN0's U's"], "in_general": "ACBN0 gives most anions' p shells and most metals' filled or filling d shells a U, from their Hartree–Fock energy, self-consistently in PBEsol without spin–orbit coupling. Its orbitals aren't orthogonalised, which can change gaps by 1 eV. A magnet starts from its ground state's order, and its orbitals' states aren't searched. On 67 crystals, four magnetic, our tests missed measured gaps by 0.5 eV on average, and by up to 2.4. Octopus calculates the U's and the bands, and Quantum ESPRESSO checks the gap with the same U's. Our own scripts read the gaps from them.", "caveats": ["Our PAW files hold the 4f electrons of Nd in the core, as those of a trivalent ion, so its 4f moments and levels are left out unless a method treats that shell by name."]}, "notes": ["Octopus calculated a U, less its J, for each shell below, from its own orbitals and occupations by ACBN0, self-consistently in PBEsol, starting from the ground state's magnetic order, without spin–orbit coupling and with no atom moved.", "The band edges were sought on the k-mesh, and at the ground state's own edges and nearest valleys.", "The 4f electrons of Nd are held in the core, so their levels are left out of the gap.", "The pseudopotential of Nd was made with PBE."], "values": {"band_gap_by_ACBN0_in_eV": 2.34, "mean_U_of_the_most_electronegative_anion's_p_shell_by_ACBN0_in_eV": 5.8}, "structure": {"cell": {"a": 5.62, "b": 7.786, "c": 5.458}, "sites": [["Nd", "4c", 0.0526, 0.25, 0.4872], ["Fe", "4a", 0, 0, 0], ["O", "4c", 0.4758, 0.25, 0.5879], ["O", "8d", 0.2065, 0.5468, 0.7064]], "relaxed_in": "r²SCAN+U (U = 2.5 eV on Fe)", "starting_structure": "a measured one from the Crystallography Open Database"}, "notes_on_the_results": {"notes": ["Hubbard U: Fe 3d 2.66, O1 2p 5.81 and O2 2p 5.86 eV. No other shell gets one. A state counts towards a U by its share on that shell, so the U is smaller, often by half, where the shell's band mixes with another.", "Band gap: those U's give 2.34 eV (Quantum ESPRESSO, which checks it, gives 2.35 eV). In plain PBEsol, on the same structure, the gap is 0.73 eV.", "Moments in those shells, with the ground state's in atomic spheres after them: Fe 3d 3.85 (3.93) μB."]}, "run_times": {"this_calculation": ["Octopus, PBEsol ACBN0 self-consistent DFT+U ground state with a second run without U (20 atoms, 32 k-points, 32×34×46 real-space grid, spin-polarised): 49 min on 32 vCPUs (Intel Xeon)."]}}